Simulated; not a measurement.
{"formula": "TaRhSn", "space_group": "F-43m", "property": "elastic stiffness", "method": {"name": "r²SCAN, from the stresses under strains of about 1% with the atoms relaxed, at 0 K", "program": "dft", "known_error": "In our tests of r²SCAN on semiconductors and insulators without moments, the bulk modulus was typically 6% from the measured one (167 crystals), and the shear modulus 4%, mostly too high (57)."}, "notes": ["The constants are the independent ones, in Voigt's notation.", "The first three moduli are a polycrystal's, as Hill's means of Reuss's and Voigt's bounds, and they give the sound speeds and the Debye temperature. The hydrostatic bulk modulus is a single crystal's, in the limit of zero pressure. The minimum conductivity is Cahill's estimate of what vibrations alone would carry in the same solid fully disordered, at high temperature, and isn't the crystal's.", "An elastically stable crystal can still have unstable vibrations.", "The values leave out spin–orbit coupling.", "The remaining notes are on the crystal's structure and ground state.", "In an intermetallic compound, boride, carbide or silicide of a transition metal, the gap in r²SCAN can be too wide as well as too narrow.", "With spin–orbit coupling a gap in r²SCAN is usually too narrow, so it needn't be nearer the real one than the gap without."], "values": {"bulk_modulus_GPa": 181, "shear_modulus_GPa": 76.4, "young_modulus_GPa": 201, "poisson_ratio": 0.31, "elastically_stable": true, "elastic_constants_GPa": {"C11": 273, "C12": 135, "C44": 81.8}, "density_g_per_cm3": 11.5, "hydrostatic_bulk_modulus_GPa": 181, "bulk_modulus_bounds_GPa": [181, 181], "shear_modulus_bounds_GPa": [76.1, 76.6], "universal_anisotropy_index": 0.03, "bulk_over_shear_modulus": 2.37, "young_moduli_along_x_y_z_GPa": [183, 183, 183], "linear_compressibilities_along_x_y_z_per_TPa": [1.84, 1.84, 1.84], "longitudinal_sound_speed_km_per_s": 4.96, "transverse_sound_speed_km_per_s": 2.58, "mean_sound_speed_km_per_s": 2.89, "debye_temperature_K": 320, "minimum_lattice_thermal_conductivity_W_per_m_K": 0.78}, "structure": {"cell": {"a": 6.155}, "sites": [["Ta", "4a", 0, 0, 0], ["Rh", "4c", 0.25, 0.25, 0.25], ["Sn", "4b", 0.5, 0.5, 0.5]], "relaxed_in": "r²SCAN", "starting_structure": "a calculated one from the Materials Project"}, "ground_state": {"method": "r²SCAN", "program": "dft", "energy_above_hull_meV_per_atom": 0, "magnetic_order": "none"}, "run_times": {"this_property": ["r²SCAN relaxation in a fixed cell for the elastic constants, 2 runs (3 atoms, 7×7×7 k-mesh, 4 steps): 11 to 15 s each on 4 vCPUs (AMD EPYC)."]}}